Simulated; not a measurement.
{"formula": "BiB3O6", "space_group": "C2", "property": "Raman spectrum", "method": {"name": "harmonic modes at Γ, from force constants, Born charges and Raman tensors by perturbation theory in r²SCAN, with Placzek's formula for a powder's areas at 532 nm and 300 K, off resonance", "program": "The DFT code, with our own scripts for the modes, their symmetries and their areas", "known_error": "In our tests on 40 insulators, half of 110 measured Raman lines were met within 1.4%, and nine in ten within 7%; the line of largest area was the one that is measured strongest in 8 of 10 crystals (whose spectra we took from memory), and no efficiency was set against a measured one."}, "notes": ["Strongest means of largest area. Widths aren't calculated, and a narrow line may stand taller.", "Only a few kinds of bond are examined in naming a mode's motion, so it may also stretch others.", "The vibrations are calculated without spin–orbit coupling, which can shift them with such heavy atoms.", "Stability away from Γ wasn't calculated.", "The remaining notes are on the crystal's structure and ground state.", "A real form can lie above another if it is made at high pressure or temperature. DFT can also misrank two forms, as r²SCAN puts rutile above anatase, and hcp Co above bcc.", "With spin–orbit coupling a gap in r²SCAN is usually too narrow, so it needn't be nearer the real one than the gap without."], "caution": "Some of these results are doubtful; see the notes after them.", "structure": {"cell": {"a": 7.09, "b": 5.079, "c": 6.546, "beta": 105.24}, "sites": [["Bi", "2a", 0, 0, 0], ["B", "2b", 0, 0.7148, 0.5], ["B", "4c", 0.2485, 0.5587, 0.3051], ["O", "4c", 0.0928, 0.8897, 0.6829], ["O", "4c", 0.1478, 0.5491, 0.4519], ["O", "4c", 0.2084, 0.7034, 0.1227]], "relaxed_in": "r²SCAN", "starting_structure": "a measured one from the Crystallography Open Database"}, "values": {"lines_allowed_by_symmetry": 27, "strongest_line_cm-1": 165, "strongest_line_percent_of_area": 17, "strongest_line_efficiency_1e-9_per_cm_per_sr": 80, "total_efficiency_1e-9_per_cm_per_sr": 470, "lines": [{"frequency_cm-1": 134, "symmetry": "B", "area_percent_of_strongest": 28, "kinetic_energy_and_motion": "O 54%, Bi 31%"}, {"frequency_cm-1": 140, "symmetry": "B", "area_percent_of_strongest": 33, "kinetic_energy_and_motion": "O 78%"}, {"frequency_cm-1": 165, "symmetry": "A", "area_percent_of_strongest": 100, "kinetic_energy_and_motion": "O 81%"}, {"frequency_cm-1": 169, "symmetry": "B", "area_percent_of_strongest": 18, "kinetic_energy_and_motion": "O 60%, Bi 30%"}, {"frequency_cm-1": 190, "symmetry": "B", "area_percent_of_strongest": 8, "kinetic_energy_and_motion": "O 99%"}, {"frequency_cm-1": 195, "symmetry": "A", "area_percent_of_strongest": 62, "kinetic_energy_and_motion": "O 65%, Bi 24%"}, {"frequency_cm-1": 269, "symmetry": "A", "area_percent_of_strongest": 9, "kinetic_energy_and_motion": "O 86%"}, {"frequency_cm-1": 313, "symmetry": "B", "area_percent_of_strongest": 7, "kinetic_energy_and_motion": "O 84%, B 15%"}, {"frequency_cm-1": 366, "symmetry": "A", "area_percent_of_strongest": 75, "kinetic_energy_and_motion": "O 88%"}, {"frequency_cm-1": 390, "symmetry": "A", "area_percent_of_strongest": 22, "kinetic_energy_and_motion": "O 92%"}, {"frequency_cm-1": 429, "symmetry": "B", "area_percent_of_strongest": 31, "kinetic_energy_and_motion": "O 91%"}, {"frequency_cm-1": 569, "symmetry": "A", "area_percent_of_strongest": 95, "kinetic_energy_and_motion": "O 84%"}, {"frequency_cm-1": 647, "symmetry": "B", "area_percent_of_strongest": 2, "kinetic_energy_and_motion": "B 67%, O 33%"}, {"frequency_cm-1": 653, "symmetry": "A", "area_percent_of_strongest": 5, "kinetic_energy_and_motion": "B 77%, O 23%"}, {"frequency_cm-1": 665, "symmetry": "A", "area_percent_of_strongest": 5, "kinetic_energy_and_motion": "O 83%, B 16%"}, {"frequency_cm-1": 668, "symmetry": "B", "area_percent_of_strongest": 2, "kinetic_energy_and_motion": "O 74%, B 26%"}, {"frequency_cm-1": 709, "symmetry": "B", "area_percent_of_strongest": 3, "kinetic_energy_and_motion": "O 62%, B 38%"}, {"frequency_cm-1": 731, "symmetry": "A", "area_percent_of_strongest": 2, "kinetic_energy_and_motion": "O 75%, B 25%"}, {"frequency_cm-1": 831, "symmetry": "B", "area_percent_of_strongest": 4, "kinetic_energy_and_motion": "B 57%, O 43%; stretches B–O"}, {"frequency_cm-1": 947, "symmetry": "B", "area_percent_of_strongest": 6, "kinetic_energy_and_motion": "O 58%, B 41%; stretches B–O"}, {"frequency_cm-1": 952, "symmetry": "A", "area_percent_of_strongest": 3, "kinetic_energy_and_motion": "B 55%, O 45%; stretches B–O"}, {"frequency_cm-1": 1073, "symmetry": "A", "area_percent_of_strongest": 3, "kinetic_energy_and_motion": "O 88%; stretches B–O"}, {"frequency_cm-1": 1103, "symmetry": "B", "area_percent_of_strongest": 5, "kinetic_energy_and_motion": "B 53%, O 47%; stretches B–O"}, {"frequency_cm-1": 1205, "symmetry": "B", "area_percent_of_strongest": 12, "kinetic_energy_and_motion": "B 68%, O 32%; stretches B–O"}, {"frequency_cm-1": 1219, "symmetry": "A", "area_percent_of_strongest": 12, "kinetic_energy_and_motion": "B 71%, O 29%; stretches B–O"}, {"frequency_cm-1": 1388, "symmetry": "B", "area_percent_of_strongest": 2, "kinetic_energy_and_motion": "B 72%, O 28%; stretches B–O"}, {"frequency_cm-1": 1476, "symmetry": "A", "area_percent_of_strongest": 34, "kinetic_energy_and_motion": "B 68%, O 32%; stretches B–O"}], "optical_modes_by_where_symmetry_allows_them": {"Raman and infrared": "13A + 14B"}, "mean_electronic_permittivity": 3.31}, "measured": ["Measured: electronic permittivity 3.3 (monoclinic, single crystal, along c, 300 K, polarized IR reflectivity).", "Measured: electronic permittivity 2.9 (monoclinic, single crystal, along b, 300 K, polarized IR reflectivity)."], "ground_state": {"method": "r²SCAN", "program": "dft", "energy_above_hull_meV_per_atom": 12, "magnetic_order": "none"}, "notes_on_the_results": {"notes": ["The line at 569 cm⁻¹ is 95% as strong as the strongest, so a small error could make them change places.", "In the vibration at 165 cm⁻¹, with the largest move of an atom taken as 0.1 Å, the first-order changes of length include +0.02 to +0.03 Å for Bi–O (2.11 to 2.40 Å long).", "For the three strongest lines, the sites with at least 15% of the kinetic energy are: O3 (33%), O2 (30%) and O1 (17%) in the A line at 165 cm⁻¹; O1 (40%) and O3 (35%) in the A line at 569 cm⁻¹; O3 (39%), O2 (32%) and O1 (18%) in the A line at 366 cm⁻¹. An element's sites are numbered in the structure's order.", "Polar modes are given at their transverse frequencies, with only the Raman area that is scattered within about 15 cm⁻¹ of those. Their longitudinal and oblique waves scatter at other frequencies, up to 1526 cm⁻¹, and are left out of the lines, the total and the shares.", "The remaining notes are on the crystal's structure and ground state.", "The crystal lies 12 meV per atom above another structure of this formula, one from the Materials Project in space group Pca2_1.", "Without spin–orbit coupling, a wide gap in r²SCAN of an oxide of Bi is typically within about 10% of the measured edge of absorption."]}, "run_times": {"this_property": ["r²SCAN DFPT Γ-point phonons, permittivity and Born charges with their ground state (10 atoms, 96 k-points, further k-points of its own for the field's response): 63 s on 4 vCPUs (Intel Xeon).", "r²SCAN DFPT Raman tensors and χ⁽²⁾ with their ground state (10 atoms, 48 k-points, 100-point k-mesh for the density and further k-points of its own for the field's response): 17 s on 16 vCPUs (AMD EPYC).", "Together these used 8.7 vCPU-minutes."]}}